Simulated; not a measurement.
{"formula": "(NH4)2H2P2O6", "space_group": "Pccn", "property": "spin–orbit splittings at the band edges", "method": {"name": "r²SCAN with spin–orbit coupling", "program": "dft", "known_error": "In our tests on 11 semiconductors with no atom heavier than tellurium, r²SCAN's split-off energies were typically 5% under the measured ones (in Carrier and Wei, arXiv:cond-mat/0403409), while its gaps are usually too narrow, and its spin splittings have had only one test against measurement (Sakano et al., arXiv:1205.3005)."}, "notes": ["The bands, and so the gap, were made self-consistent with spin–orbit coupling, with no atom moved.", "The crystal has an inversion, which with time reversal keeps every level twofold, so no band's spins are split.", "Coordinates of k are in the reciprocal axes of the conventional cell.", "The remaining notes are on the crystal's structure and ground state.", "In a crystal of molecules, the gap in r²SCAN+rVV10 was typically 35 to 45% narrower than by G₀W₀ in our tests."], "structure": {"cell": {"a": 7.058, "b": 11.42, "c": 9.263}, "sites": [["N", "8e", 0.2334, 0.0165, 0.0784], ["H", "8e", 0.016, 0.7336, 0.0998], ["H", "8e", 0.1429, 0.0853, 0.0543], ["H", "8e", 0.1412, 0.0502, 0.6214], ["H", "8e", 0.1697, 0.5361, 0.6554], ["H", "8e", 0.235, 0.5314, -0.0117], ["P", "8e", 0.0969, 0.7391, 0.8265], ["O", "8e", 0.0141, 0.6892, 0.196], ["O", "8e", 0.0233, 0.7008, 0.4617], ["O", "8e", 0.0627, 0.6085, 0.8143]], "relaxed_in": "r²SCAN+rVV10", "starting_structure": "a measured one from the Crystallography Open Database"}, "values": {"r²SCAN_gap_without_the_coupling_eV": 5.79, "r²SCAN_gap_with_the_coupling_eV": 5.79, "valence_top_at": "near k = (0.46, 0.04, 0)", "conduction_bottom_at": "Γ", "valence_spin_splitting_meV": 0, "valence_spin_splitting_coefficient_α_eV_Å": 0, "conduction_spin_splitting_meV": 0, "conduction_spin_splitting_coefficient_α_eV_Å": 0}, "ground_state": {"method": "r²SCAN+rVV10", "program": "dft", "energy_above_hull_meV_per_atom": 23, "magnetic_order": "none"}, "notes_on_the_results": {"notes": ["Without the coupling, neither edge is a threefold level that lies clear of the other bands, so no split-off energy is given."]}, "run_times": {"this_property": ["r²SCAN single point, 2 runs (80 atoms): 14 s (18 k-points) and 15 s (48 k-points) on 16 vCPUs.", "r²SCAN single point with band energies, 3 runs (80 atoms, 18 k-points): from 14 s (bands at 8 k-points) to 32 s (bands at 45 k-points) on 16 vCPUs (Intel Xeon), summing to 68 s.", "r²SCAN+SOC single point with band energies (80 atoms, 18 k-points, with a search for the band edges over many further k-points): 36 s on 16 vCPUs (AMD EPYC).", "Together these used 35 vCPU-minutes."]}}